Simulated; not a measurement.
{"formula": "La2AuInSe5", "space_group": "Cmc2_1", "property": "orbital make-up of the electronic states", "method": {"name": "r²SCAN+rVV10, with Löwdin's projections of the states", "program": "our DFT code", "known_error": "In our tests on 61 crystals, our DFT code and VASP agreed within 0.05 eV on a centre and 1 point on a share nine times in ten, but another choice of orbitals often changes a share by 10 to 60% of itself, and typically moves a centre by 0.1 eV, or by 0.3 for an early metal's d and 0.7 for a metal's p."}, "notes": ["Our DFT code projects the states on free atoms' orbitals, made orthogonal by Löwdin's method, and our own script averages over energy, so counts and shares are approximate.", "A shell's centre is the mean energy of the middle 80% of its filled states, over all its element's atoms, and its marks are the means around their 10% and 90% points. Its count includes its share of the bonds, so a formally empty shell has one too.", "Energies are from the valence-band top, and states are counted down to −12 eV, or −17 for La 5d, In 5s, In 5p and Se 4p. A shell may have gaps between its marks, so its centre is a mean and needn't be a level. Weight in a distant band can pull a mark far out, and the centre too.", "The shares of the highest filled and the lowest empty state are means over any states that are degenerate with them. Those within 0.3 eV can differ, since a flatter band nearby can outweigh that state.", "The rest of the states lies in shells that aren't named, such as most elements' outer s, or in no orbital, as between the atoms. Most metals' empty p shells aren't projected on, so their neighbours' counts and shares take in part of that weight.", "The d shell of La is wide enough to take in part of the neighbours' states, so its weight in the filled states can be too high.", "The f shell of La is empty in the free atom, so its count is mixed in from other states, and its weight in the filled states depends much on the projection.", "r²SCAN puts the empty f levels of La too low, so their share of the lowest empty states can be too high.", "These states are calculated without spin–orbit coupling, which would split Au 5d, In 5p and Se 4p.", "The remaining notes are on the crystal's structure and ground state.", "The gap in r²SCAN+rVV10 is typically 20 to 30% too narrow, by our tests."], "values": {"filled_shells": {"La 5d": {"electrons_per_atom": 1.8, "centre_eV": null, "lower_mark_eV": null, "upper_mark_eV": -1.1}, "La 4f": {"electrons_per_atom": 0.2, "centre_eV": -1.56, "lower_mark_eV": -3.8, "upper_mark_eV": -0.4}, "Au 5d": {"electrons_per_atom": 9.6, "centre_eV": -3.72, "lower_mark_eV": -5.2, "upper_mark_eV": -1.4}, "In 5s": {"electrons_per_atom": 1.0, "centre_eV": -6.16, "lower_mark_eV": -12.7, "upper_mark_eV": -2.9}, "In 5p": {"electrons_per_atom": 1.6, "centre_eV": null, "lower_mark_eV": null, "upper_mark_eV": -1.5}, "Se 4p": {"electrons_per_atom": 4.6, "centre_eV": -2.47, "lower_mark_eV": -5.1, "upper_mark_eV": -0.8}}, "shares_within_0.3_eV_of_the_valence_band_top_percent": {"Se 4p": 70, "Au 5d": 17, "La 4f": 5, "La 5d": 4, "In 5p": 1, "the rest": 4}, "shares_within_0.3_eV_of_the_conduction_band_bottom_percent": {"In 5s": 34, "La 5d": 23, "Se 4p": 20, "La 4f": 6, "In 5p": 3, "Au 5d": 1, "the rest": 14}, "shares_of_the_highest_filled_state_percent": {"Se 4p": 68, "Au 5d": 21, "La 4f": 6, "La 5d": 2, "the rest": 2}, "shares_of_the_lowest_empty_state_percent": {"In 5s": 40, "La 5d": 19, "Se 4p": 18, "In 5p": 3, "La 4f": 3, "Au 5d": 1, "the rest": 16}}, "structure": {"cell": {"a": 4.25, "b": 18.264, "c": 12.067}, "sites": [["La", "4a", 0, 0.1193, 0], ["La", "4a", 0, 0.1191, 0.3812], ["Au", "4a", 0, 0.2515, 0.5942], ["In", "4a", 0, 0.4105, 0.2094], ["Se", "4a", 0, 0.035, 0.614], ["Se", "4a", 0, 0.3034, 0.3505], ["Se", "4a", 0, 0.3116, 0.0287], ["Se", "4a", 0, 0.3705, 0.692], ["Se", "4a", 0, 0.4926, 0.3982]], "relaxed_in": "r²SCAN+rVV10", "starting_structure": "a calculated one from the Alexandria database"}, "ground_state": {"method": "r²SCAN+rVV10", "program": "our DFT code", "energy_above_hull_meV_per_atom": 73, "magnetic_order": "none"}, "notes_on_the_results": {"notes": ["Part of La 5d lies far down, among the s bands, which pull its lower mark down to −10.8 eV, and can pull its centre too, which comes out at −3.24 eV, so neither is given as a value.", "Part of In 5p lies far down, among the s bands, which pull its lower mark down to −12.8 eV, and can pull its centre too, which comes out at −5.59 eV, so neither is given as a value."]}, "run_times": {"this_property": ["Our DFT code, r²SCAN+rVV10 single point with density of states (18 atoms, 108 k-points, 980-point k-mesh for the density of states): 3.2 min on 16 vCPUs (AMD EPYC)."]}}